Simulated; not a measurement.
{"material": "amorphous In₄₂Ga₂₈Sn₁₉Zn₁₁ oxide", "family": "amorphous oxide semiconductors", "design": {"base": "In", "second": "Zn", "second_percent": 11, "third": "Sn", "third_percent": 19, "fourth": "Ga", "fourth_percent": 28}, "nominal_atomic_percent": {"Ga": 11.02, "In": 16.54, "O": 60.63, "Sn": 7.48, "Zn": 4.33}, "method": "One cell of this glass, which learned potentials quenched from the melt and DFT then relaxed. One cell's values scatter about the glass's. Springs kept the hot anions from pairing. So fast a quench leaves more disorder than a real glass has, and the composition may really crystallise or unmix. VASP then calculated the cells in r²SCAN+rVV10 at one k-point, without spin. A cell counts as relaxed if no force is over 0.15 eV/Å. A learned potential proposes how the ions follow a strain or a field, and directions in which it slides are pinned. That can leave one cell's modulus a fifth too high. The moduli are Voigt's averages, an upper bound. Neighbours are counted within 1.32 times the cation's usual distance to its three nearest anions, and their means are over the cations. The mean bond length averages each kind of bond's median. The formation energy is from the elements' crystals and molecules, whose runs had their own cutoff and k-meshes, with no correction. The electrons' responses are plain r²SCAN's. ε∞ is from our DFT code, by perturbation theory on a 3×3×3 mesh, with the cells as VASP had relaxed them. The ions' part of κ is VASP's, with Born charges from a finite field at one k-point. The spectrum is VASP's, of independent electrons on a 3×3×3 mesh, with the empty bands raised by HSE06's shift. Tauc's line is fitted where α is 30,000 to 200,000 per cm, and no gap is given where it ends well below the cells' lowest transitions. The index is at 633 nm, from our DFT code's ε∞, with that spectrum's dispersion.", "check_against_measurements": {"summary": "Against measurements on dense films and bulk glasses of oxides and oxynitrides, this method's mean error, and its root-mean-square error in a change, were: density 1% low and 5% (45 cases); Young's modulus 18% low and 21% (29 cases); index 1% high and 3% (34 cases); dielectric constant κ 3% low and 37% (76 cases); Tauc gap 13% low and 23% (31 cases, and 1 with no value). Over amorphous materials of all sorts, they were 1% high and 2% for 50 bond lengths, and 1% high and 13% for 53 coordination numbers. No formation energy or thermal conductivity was compared. Those cases had ε∞ from VASP's finite field at one k-point, so the index and κ with our DFT code's ε∞ haven't been compared with measurements.", "properties": {"density": {"bar": "met", "least_change_taken_as_resolved": "12%"}, "Young's modulus": {"bar": "missed, with an error in a change of 21% (23% among films), against a bar of 11% and 64% for predicting no change", "least_change_taken_as_resolved": "26%"}, "refractive index": {"bar": "missed, with an error in a change of 4.1% among films, against a bar of 3.5% and 19% for predicting no change", "least_change_taken_as_resolved": "7%"}, "dielectric constant κ": {"bar": "missed, with an error in a change of 37% (45% among films), against a bar of 15% and 90% for predicting no change", "least_change_taken_as_resolved": "57%"}, "mean bond length": {"bar": "missed, with an error in a change of 2.7% among films, against a bar of 2% and 22% for predicting no change", "least_change_taken_as_resolved": "4%"}, "mean coordination number": {"bar": "missed, with an error in a change of 13% (15% among films), against a bar of 10% and 69% for predicting no change", "least_change_taken_as_resolved": "17%"}}}, "atoms_in_the_cell": {"Ga": 11, "In": 17, "O": 62, "Sn": 8, "Zn": 4}, "density_g_per_cm3": 6.22, "youngs_modulus_gpa": 103.819, "mean_coordination": 5.125, "mean_bond_length_angstrom": 2.055, "formation_energy_ev_per_atom": -1.796, "static_dielectric_constant": 16.272, "refractive_index": 2.117, "bulk_modulus_gpa": 105.697, "shear_modulus_gpa": 38.846, "electronic_dielectric_constant": 4.206, "hse06_gap_between_levels_at_gamma_ev": 1.964, "failures": [], "structure_from_the_learned_potential": {"cubic_cell_side_angstrom": 10.969, "positions_angstrom": {"Ga": [[6.772, 4.475, 9.627], [6.039, 6.92, 8.056], [1.497, 10.83, 3.119], [6.448, 1.809, 9.381], [0.707, 4.253, 7.011], [4.915, 5.277, 4.171], [2.432, 8.781, 5.583], [0.505, 7.962, 2.094], [5.026, 2.088, 3.144], [8.934, 1.595, 0.21], [10.143, 4.8, 1.14]], "In": [[7.17, 7.924, 5.046], [0.944, 0.945, 9.385], [1.822, 4.32, 10.195], [7.767, 7.396, 1.891], [8.231, 4.815, 5.501], [2.577, 9.488, 10.866], [10.66, 2.615, 3.756], [9.298, 9.492, 10.553], [3.912, 0.362, 7.882], [7.421, 9.979, 7.727], [5.91, 0.13, 1.311], [7.547, 1.604, 5.015], [2.577, 2.408, 5.316], [4.584, 5.266, 1.036], [4.09, 8.501, 2.512], [1.788, 5.458, 2.748], [7.445, 3.704, 2.17]], "O": [[5.313, 1.588, 5.106], [9.356, 0.396, 4.266], [7.302, 9.568, 1.978], [9.478, 9.832, 7.34], [7.449, 9.202, 9.724], [4.643, 9.521, 0.609], [1.806, 7.929, 9.193], [0.114, 9.594, 2.997], [2.681, 9.504, 3.933], [1.053, 0.852, 4.907], [3.478, 2.287, 7.187], [3.435, 5.66, 10.16], [9.485, 0.077, 1.036], [3.174, 2.296, 3.402], [1.731, 2.341, 10.641], [1.729, 5.213, 8.154], [5.78, 7.128, 1.217], [4.762, 10.956, 3.041], [8.578, 5.522, 1.97], [4.878, 5.562, 7.589], [9.153, 3.098, 1.134], [0.973, 10.877, 7.532], [4.785, 7.858, 9.009], [4.61, 1.897, 1.196], [7.923, 3.056, 9.244], [9.205, 1.568, 6.573], [5.399, 3.281, 8.955], [8.774, 8.259, 3.795], [3.986, 4.234, 5.367], [6.961, 3.393, 6.412], [2.89, 7.32, 6.493], [8.993, 6.702, 5.967], [6.916, 1.694, 2.847], [5.331, 8.535, 4.248], [3.787, 6.223, 3.005], [0.478, 6.344, 1.087], [7.416, 5.963, 8.822], [0.311, 9.895, 10.011], [0.568, 2.696, 8.053], [6.786, 8.15, 7.016], [2.741, 4.165, 1.303], [10.066, 7.627, 8.984], [2.282, 8.135, 1.413], [8.704, 3.309, 4.175], [2.375, 10.929, 1.446], [5.481, 4.026, 2.909], [5.996, 0.525, 8.177], [2.898, 0.045, 9.543], [0.945, 3.732, 5.29], [0.768, 1.523, 2.421], [0.814, 7.033, 3.714], [0.529, 8.865, 6.015], [6.567, 5.921, 4.699], [7.137, 1.081, 10.869], [10.692, 4.737, 10.267], [0.154, 4.253, 2.616], [3.743, 10.117, 6.275], [9.758, 4.524, 7.235], [9.635, 8.298, 1.254], [6.367, 4.411, 0.383], [9.782, 1.249, 9.562], [7.031, 10.458, 5.618]], "Sn": [[0.344, 9.002, 8.132], [3.203, 6.653, 8.343], [5.041, 3.61, 6.943], [2.584, 1.996, 1.451], [10.523, 0.048, 6.015], [9.542, 2.711, 8.179], [5.137, 10.465, 4.879], [9.133, 10.03, 2.731]], "Zn": [[0.302, 6.7, 10.181], [5.832, 8.381, 10.596], [10.393, 7.529, 4.886], [9.124, 6.366, 7.913]]}}, "structure_relaxed_by_dft": {"cubic_cell_side_angstrom": 10.953, "positions_angstrom": {"Ga": [[6.758, 4.47, 9.616], [6.034, 6.914, 8.04], [1.497, 10.811, 3.111], [6.412, 1.805, 9.386], [0.713, 4.247, 6.99], [4.905, 5.28, 4.173], [2.424, 8.759, 5.565], [0.5, 7.941, 2.083], [5.016, 2.088, 3.138], [8.919, 1.587, 0.212], [10.127, 4.791, 1.126]], "In": [[7.164, 7.927, 5.043], [0.952, 0.948, 9.368], [1.811, 4.327, 10.191], [7.756, 7.391, 1.895], [8.22, 4.815, 5.5], [2.576, 9.474, 10.841], [10.625, 2.606, 3.729], [9.296, 9.473, 10.524], [3.89, 0.366, 7.862], [7.415, 9.98, 7.723], [5.891, 0.12, 1.31], [7.53, 1.607, 5.018], [2.572, 2.403, 5.304], [4.577, 5.235, 1.036], [4.084, 8.445, 2.497], [1.785, 5.423, 2.783], [7.441, 3.703, 2.185]], "O": [[5.27, 1.598, 5.13], [9.351, 0.414, 4.262], [7.29, 9.555, 1.979], [9.473, 9.843, 7.346], [7.441, 9.179, 9.709], [4.636, 9.492, 0.62], [1.814, 7.92, 9.177], [0.112, 9.572, 3.005], [2.697, 9.479, 3.912], [1.074, 0.836, 4.901], [3.451, 2.295, 7.192], [3.446, 5.643, 10.147], [9.483, 0.065, 1.035], [3.161, 2.308, 3.387], [1.718, 2.35, 10.619], [1.722, 5.21, 8.15], [5.771, 7.103, 1.225], [4.757, 0.022, 3.045], [8.559, 5.522, 1.946], [4.872, 5.549, 7.569], [9.155, 3.079, 1.161], [1.005, 10.864, 7.515], [4.771, 7.856, 8.995], [4.607, 1.897, 1.17], [7.908, 3.043, 9.24], [9.197, 1.574, 6.566], [5.374, 3.281, 8.942], [8.762, 8.255, 3.785], [3.96, 4.234, 5.362], [6.948, 3.39, 6.397], [2.878, 7.292, 6.483], [8.971, 6.709, 5.959], [6.916, 1.688, 2.861], [5.33, 8.525, 4.23], [3.772, 6.222, 3.007], [0.498, 6.305, 1.074], [7.416, 5.96, 8.815], [0.329, 9.885, 9.998], [0.574, 2.675, 8.013], [6.765, 8.162, 7.004], [2.73, 4.155, 1.311], [10.056, 7.631, 8.967], [2.27, 8.118, 1.397], [8.68, 3.313, 4.172], [2.388, 10.911, 1.442], [5.472, 4.021, 2.914], [5.978, 0.517, 8.166], [2.909, 0.062, 9.544], [0.94, 3.733, 5.256], [0.757, 1.517, 2.403], [0.818, 7.017, 3.716], [0.523, 8.855, 6.002], [6.567, 5.921, 4.69], [7.125, 1.063, 10.864], [10.65, 4.717, 10.22], [0.136, 4.255, 2.625], [3.736, 10.076, 6.275], [9.74, 4.523, 7.215], [9.628, 8.266, 1.235], [6.361, 4.379, 0.396], [9.774, 1.245, 9.546], [7.022, 10.453, 5.598]], "Sn": [[0.362, 8.992, 8.115], [3.201, 6.635, 8.336], [5.026, 3.592, 6.927], [2.578, 1.992, 1.439], [10.519, 0.06, 6.01], [9.531, 2.718, 8.175], [5.116, 10.451, 4.874], [9.12, 10.027, 2.733]], "Zn": [[0.301, 6.699, 10.164], [5.829, 8.357, 10.581], [10.375, 7.52, 4.876], [9.123, 6.36, 7.904]]}}, "run_times": ["r²SCAN response to a field in our DFT code, 4 runs (99 to 102 atoms): 28 to 35 s each on one H100."]}